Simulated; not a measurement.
{"formula": "CaBi4S7", "space_group": "Cm", "property": "relaxed structure and formation energy", "method": {"name": "r²SCAN+rVV10", "program": "dft", "known_error": "On compounds with a large volume per atom in our tests, it missed measured formation enthalpies by 0.06 eV per atom and volumes by 1.7% on average. Its competing phases and elements may have used any of our builds. Put on one zero, their energies agreed within 0.13 meV per atom in nine of ten, but about one magnetic run in fifty ended in another state."}, "notes": ["A learned potential took the relaxation's first steps, and DFT finished it. No distortion of lower symmetry was looked for, except any that an order of spins or orbitals brings, so the crystal may be unstable against one.", "The values with spin–orbit coupling rest on a further run, with no atom moved. All the others leave it out. In our tests on four compounds of Pb, formation energies lay 0.12 eV per atom below measured enthalpies on average without the coupling, and 0.03 below with it.", "The hull is built from a list of measured and predicted phases of these elements, in the same method. Most of those were relaxed by a learned potential and then loosely by DFT, which in a few left the potential's cell as it was.", "Without spin–orbit coupling, which lowers free atoms of Tl, Pb, Bi and Po, the cohesive energy is too high.", "A label such as Bi1 counts that element's sites, in the structure's order.", "The formation energy is relative to fcc Ca, rhombohedral Bi and orthorhombic S₈.", "Our list of phases has no other structure of this formula, so none was compared.", "Without spin–orbit coupling, the gap in r²SCAN+rVV10 of a compound of Pb, Bi or Po can be far wider than the real one, as it is in PbTe and Bi₂Te₃.", "With spin–orbit coupling a gap in r²SCAN+rVV10 is usually too narrow, so it needn't be nearer the real one than the gap without."], "caution": "Some of these results are doubtful; see the notes after them.", "structure": {"cell": {"a": 13.419, "b": 3.987, "c": 11.855, "beta": 104.1}, "sites": [["Ca", "2a", 0, 0, 0], ["Bi", "2a", 0.1259, 0, 0.4453], ["Bi", "2a", 0.2505, 0, 0.8616], ["Bi", "2a", 0.425, 0, 0.5844], ["Bi", "2a", 0.767, 0, 0.1867], ["S", "2a", 0.0703, 0, 0.656], ["S", "2a", 0.1399, 0, 0.2152], ["S", "2a", 0.3804, 0, 0.072], ["S", "2a", 0.4801, 0, 0.3836], ["S", "2a", 0.6421, 0, 0.9705], ["S", "2a", 0.7868, 0, 0.4591], ["S", "2a", 0.8569, 0, 0.7868]], "relaxed_in": "r²SCAN+rVV10", "before_relaxation": {"source": "a calculated one from the Alexandria database", "space_group": "Cm", "cell": {"a": 13.64, "b": 4.029, "c": 12.059, "beta": 103.3}, "sites": [["Ca", "2a", 0, 0, 0], ["Bi", "2a", 0.1396, 0, 0.4454], ["Bi", "2a", 0.2529, 0, 0.8593], ["Bi", "2a", 0.4358, 0, 0.5769], ["Bi", "2a", 0.7631, 0, 0.1768], ["S", "2a", 0.0771, 0, 0.6518], ["S", "2a", 0.1398, 0, 0.2126], ["S", "2a", 0.3782, 0, 0.0681], ["S", "2a", 0.4974, 0, 0.3842], ["S", "2a", 0.6406, 0, 0.9675], ["S", "2a", 0.7992, 0, 0.4524], ["S", "2a", 0.8601, 0, 0.7894]]}}, "values": {"formation_energy_eV_per_atom": -0.769, "energy_above_hull_meV_per_atom": 24, "cohesive_energy_eV_per_atom": 3.6, "band_gap_eV": 1.37, "gap_is_direct": true, "least_direct_gap_eV": 1.37, "density_g_per_cm3": 5.94, "volume_Å3_per_atom": 25.63, "magnetic_order": "none", "formation_energy_with_spin_orbit_eV_per_atom": -0.66, "band_gap_with_spin_orbit_eV": 0.71, "least_direct_gap_with_spin_orbit_eV": 0.74, "dimensions_of_bonding": 3, "is_polar": true, "nearest_neighbours_Å": {"Bi–S": 2.66, "Ca–S": 2.77}, "neighbours": {"Ca": "6 S at 2.77 to 2.84 Å [CaS₆ octahedron, angles 78 to 103°]", "Bi1 and Bi2": "6 S at 2.67 to 2.99 Å [BiS₆ octahedron, uneven bonds, angles 80 to 108°]", "Bi3": "7 S (5 at 2.66 to 2.88 and 2 at 3.41 Å)", "Bi4": "6 S (3 at 2.70, 2 at 3.02 and 1 at 3.18 Å) [2 more S at 3.79 Å]", "S1": "4 Bi (3 at 2.77 and 1 at 2.99 Å)", "S2": "3 Bi (2 at 2.70 and 1 at 2.78 Å) and 1 Ca at 2.77 Å", "S3": "3 Bi (1 at 2.67 and 2 at 3.02 Å) and 2 Ca at 2.82 Å", "S4": "3 Bi (1 at 2.66 and 2 at 2.76 Å)", "S5": "3 Bi (1 at 2.70 and 2 at 2.94 Å) and 2 Ca at 2.84 Å", "S6": "5 Bi (2 at 2.88, 2 at 2.91 and 1 at 3.18 Å)", "S7": "4 Bi (2 at 2.72 and 2 at 3.41 Å) and 1 Ca at 2.78 Å"}, "shortest_distances_of_other_pairs_Å": {"Ca–Bi": 3.9, "Bi–Bi": 3.95, "Ca–Ca": 3.99}, "lowest_mixture_of_other_formulas": [{"formula": "Bi2S3", "space_group": "Pnma", "share_of_atoms": 0.833, "formation_energy_eV_per_atom": -0.454, "structure_is_from": "the Materials Project"}, {"formula": "CaS", "space_group": "Fm-3m", "share_of_atoms": 0.167, "formation_energy_eV_per_atom": -2.485, "structure_is_from": "the Materials Project"}], "energy_above_that_mixture_meV_per_atom": 24}, "notes_on_the_results": {"notes": ["In a separate calculation of its elastic constants at 0 K, a strain lowered the structure's energy, so it came out mechanically unstable. These values are for it undistorted.", "Through its 6 S, Ca shares edges with 2 Ca and 6 Bi, and corners with 7 Bi. Through its 6 to 7 S, each Bi shares faces with 0 to 2 Bi, edges with 0 to 3 Ca and 4 to 7 Bi, and corners with 1 to 2 Ca and 2 to 8 Bi.", "No moments survive from a start with parallel spins.", "The band gap is direct, at the zone-boundary point k = (1, 0, −0.5). The conduction bands are as low at the zone-boundary point k = (1, 0, 0), to within 0.01 eV. Here k is in the reciprocal axes of the conventional cell."]}, "run_times": {"relaxation_and_ground_state": ["The learned potential PET-MAD, first guess at the structure, which DFT may not use (12 atoms): 10 s on 4 vCPUs (Intel Xeon).", "r²SCAN+rVV10 single point (12 atoms, 36 k-points, spin-polarised): 6 s on 16 vCPUs (AMD EPYC).", "r²SCAN+rVV10 single point (12 atoms, 25 k-points): 9 s on 4 vCPUs (Intel Xeon 6975P-C).", "r²SCAN+rVV10 relaxation (12 atoms, 36 k-points, 11 steps): 2.3 min on 4 vCPUs (AMD EPYC 7R43).", "r²SCAN+rVV10 relaxation (12 atoms, 150 k-points, 2 steps): 3 s on one H100 GPU.", "r²SCAN+rVV10 single point with band energies, 3 runs (12 atoms, 36 k-points): from 11 s (bands at 21 k-points) to 43 s (bands at 79 k-points) on 4 vCPUs, summing to 68 s.", "r²SCAN+rVV10+SOC single point with band energies (12 atoms, 25 k-points, bands at 10 k-points): 24 s on 4 vCPUs (Intel Xeon 6975P-C).", "r²SCAN+rVV10+SOC single point with band energies (12 atoms, 25 k-points, with a search for the band edges over many further k-points): 3 s on one H100 GPU.", "Together these used 18 vCPU-minutes and 7 s of an H100."]}}